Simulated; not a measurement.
{"formula": "CeHICl", "space_group": "P-3m1", "property": "effective masses", "method": {"name": "r²SCAN+rVV10 without spin–orbit coupling or phonons, as the bare bands' conductivity masses, averaged over each edge's carriers at 300 K", "program": "The DFT code and BoltzTraP2 26.3.1"}, "notes": ["A carrier's mass is the harmonic mean over directions.", "The distance to the next band is the least at one k-point, among the states within 0.1 eV of the edge.", "A density-of-states mass is that of one band with both spins which would hold as many carriers.", "The moments are held in their order, which a real crystal may have lost at 300 K. Another order, even of nearly the same energy, can halve or double a heavy mass.", "Values are capped at 50 mₑ. A heavier mass is only rough, and the interpolation's noise can make it far too light.", "Coordinates of k are in the reciprocal axes of the conventional cell.", "The remaining notes are on the crystal's structure and ground state.", "r²SCAN leaves the 4f electron of trivalent Ce at the Fermi level, which can make an insulator a metal. A partly filled 4f shell has several states in r²SCAN, and a calculation can end in one that is up to 0.1 eV per atom above the lowest.", "Beside the open 4f shell of trivalent Ce, Eu or Yb, the gap in r²SCAN+rVV10 usually opens at the 4f levels, and was 4 to 8 times too narrow in our tests on five oxides.", "With spin–orbit coupling a gap in r²SCAN+rVV10 is usually too narrow, so it needn't be nearer the real one than the gap without.", "r²SCAN+rVV10 can choose the wrong magnetic order, or give one to a crystal that really has none."], "caution": "Some of these results are doubtful; see the notes after them.", "structure": {"cell": {"a": 4.076, "c": 14.132}, "sites": [["Ce", "2c", 0, 0, 0.2208], ["H", "2d", "1/3", "2/3", 0.2251], ["I", "2d", "1/3", "2/3", 0.6224], ["Cl", "2d", "1/3", "2/3", 0.8996]], "relaxed_in": "r²SCAN+rVV10", "starting_structure": "a calculated one from the Open Quantum Materials Database"}, "values": {"electron_mass_mₑ": "over 50", "electron_masses_by_direction_mₑ": {"in the ab plane": 48, "along c": "over 50"}, "electron_density_of_states_mass_mₑ": 34, "effective_density_of_conduction_states_at_300_K_per_cm3": 5e+21, "conduction_bottom_at": "near k = (0.15, 0.38, 0.33)", "distance_to_the_next_conduction_band_of_its_spin_eV": 0.0, "distance_to_the_conduction_bottom_of_the_other_spin_eV": 0.63, "hole_mass_mₑ": 5.0, "hole_masses_by_direction_mₑ": {"in the ab plane": 3.4, "along c": "over 50"}, "hole_density_of_states_mass_mₑ": 2.6, "effective_density_of_valence_states_at_300_K_per_cm3": 1.1e+20, "valence_top_at": "Γ", "distance_to_the_next_valence_band_of_its_spin_eV": 0.08, "distance_to_the_valence_top_of_the_other_spin_eV": 1.78}, "ground_state": {"method": "r²SCAN+rVV10", "program": "dft", "energy_above_hull_meV_per_atom": 9, "magnetic_order": "ferromagnetic", "kind_of_order_is_decided_in_this_method": false}, "notes_on_the_results": {"notes": ["Spin–orbit coupling, which is left out, takes much of r²SCAN+rVV10's gap, so the real masses may be far from these, and even several times lighter.", "Electrons, whose edge lies at a point near k = (0.15, 0.38, 0.33): 48.5 mₑ in the ab plane and 350 along c, with a harmonic mean of 68. Their density-of-states mass, that of one band with both spins which would hold as many carriers as all their valleys do, is 33.9 mₑ. At the edge's own wavevector, the next band of its spin lies 0.01 eV higher. Among the states within 0.1 eV of the edge, that vertical distance falls to zero. The other spin's edge lies about 0.63 eV higher.", "Holes, whose edge lies at Γ: 3.36 mₑ in the ab plane and 12000 along c, with a harmonic mean of 5.03. Their density-of-states mass, that of one band with both spins which would hold as many carriers as all their valleys do, is 2.61 mₑ. At the edge's own wavevector, the next band of its spin lies 0.17 eV lower. Among the states within 0.1 eV of the edge, that vertical distance falls to about 0.08 eV. The other spin's edge lies about 1.78 eV lower.", "HSE06 puts the conduction bottom near k = (0.2, 0, 0.5), so the electrons' masses may differ from these.", "The gap of these bands, 0.75 eV, is well under HSE06's, 3.69, so their edges may be other states than the real ones, or have other shapes.", "The conduction band may be cerium's 4f, which r²SCAN misplaces.", "The remaining notes are on the crystal's structure and ground state.", "The magnetic order is undecided, since the lowest states are too close to rank with confidence.", "The magnetic order is in doubt, since the runs that ranked the orders may have filled the orbitals differently."], "on_the_method": {"known_error": "We have no test on magnets or on bands as narrow as its electrons' and holes', whose masses depend strongly on the functional, and whose real carriers often hop as small polarons."}}, "run_times": {"this_property": ["r²SCAN+rVV10 single point with band energies, 4 runs (8 atoms, 225 k-points, spin-polarised): from 28 s (bands at 36 k-points) to 56 s (bands at 320 k-points) on 16 vCPUs (AMD EPYC), summing to 3.0 min.", "r²SCAN+rVV10 single point with band energies (8 atoms, 225 k-points, bands at 1 k-point, spin-polarised): 85 s on 4 vCPUs (AMD EPYC).", "BoltzTraP2, band interpolation and Boltzmann transport (8 atoms, 10 bands, 63 irreducible k-points): 5 s on 4 vCPUs (Intel Xeon).", "Together these used 53 vCPU-minutes."]}}